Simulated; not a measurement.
{"formula": "Cs3TlV2Cl9", "space_group": "C2/m", "property": "band gap", "method": {"name": "HSE06, without phonons or spin–orbit coupling, but for the values that name the coupling", "program": "dft", "known_error": "In our tests on 44 magnetic insulators of 3d metals, HSE06 missed the measured gap, mostly an edge of absorption, by 0.7 eV on average, and was usually too wide."}, "notes": ["Whether the gap is direct is judged in the zone of the magnetic cell, which is twice as large as the crystal's primitive cell and folds its bands.", "HSE06 can hold up moments and open a false gap in a compound that is really a metal, as many with one d electron or a mixed valence are.", "That is with the moments along c, and is only an estimate, since a magnet's band edges may be other states in the two methods.", "The remaining notes are on the crystal's structure and ground state.", "r²SCAN+U+rVV10 can choose the wrong magnetic order, or give one to a crystal that really has none.", "With a U, an order of the d orbitals can distort a crystal far more than it really does."], "caution": "Some of these results are doubtful; see the notes after them.", "structure": {"cell": {"a": 12.593, "b": 7.352, "c": 9.339, "beta": 90.4}, "sites": [["Cs", "2a", 0, 0, 0], ["Cs", "4i", 0.3321, 0, 0.3369], ["Tl", "2c", 0, 0, 0.5], ["V", "4i", 0.3355, 0, 0.852], ["Cl", "2b", 0, 0.5, 0], ["Cl", "4e", 0.25, 0.25, 0], ["Cl", "4i", 0.1813, 0, 0.7044], ["Cl", "8j", 0.0889, 0.2703, 0.297]], "relaxed_in": "r²SCAN+U+rVV10 (U = 1 eV on V)", "starting_structure": "a calculated one from the Alexandria database"}, "values": {"band_gap_eV": 0.75, "gap_type": "direct", "least_direct_gap_eV": 0.75, "band_gap_with_spin_orbit_eV": 0.75, "sizes_of_the_largest_moments_within_atomic_spheres_μB": {"V": 2.38}}, "ground_state": {"method": "r²SCAN+U+rVV10", "program": "dft", "energy_above_hull_meV_per_atom": 49, "band_gap_eV": 0.21, "band_gap_with_spin_orbit_eV": 0.21, "magnetic_order": "antiferromagnetic"}, "notes_on_the_results": {"notes": ["HSE06's state is the lower of two that were found with the d or f orbitals filled differently, by 3 meV per atom.", "Spin–orbit coupling doesn't change the gap in r²SCAN+U+rVV10 on this structure, and so is taken not to change HSE06's.", "The coupling changes the ground state's gap by at most a third, and on average narrows its direct gaps by under a third of the least one, so the bands are taken not to be inverted by it.", "The remaining notes are on the crystal's structure and ground state.", "The crystal's relaxation began in space group P-3m1 with 15 atoms in the primitive cell, and didn't keep that symmetry."]}, "run_times": {"this_property": ["HSE06 single point with band energies, 3 runs (30 atoms, 12 k-points, spin-polarised): from 90 s to 3.2 min (both of those: bands at 4 k-points) on 32 vCPUs (Intel Xeon), summing to 6.9 min.", "PBEsol+U single point, 2 runs (30 atoms, 4 k-points, spin-polarised): 27 to 28 s each on 4 vCPUs (Intel Xeon).", "PBEsol+U search for the lowest filling of the orbitals (30 atoms, 4 k-points, spin-polarised, light settings): 23 min on 4 vCPUs (Intel Xeon).", "Together these used 5.3 vCPU-hours."]}}